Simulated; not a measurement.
{"material": "amorphous SiO₂/largely crystalline HfO₂ with an oxide layer of 75% Zr and 25% Sr", "family": "dipole layers between amorphous silica and largely crystalline hafnia", "design": {"dopant": "Sr", "codopant": "Zr", "share": 75}, "added_cations_1e14_per_cm2": {"Sr": 1.81, "Zr": 5.44}, "method": "Learned potentials made this structure. NEP89 quenched the two films, and PET-MAD relaxed them, and then, with every mass set to 25 u, melted the middle of the stack at 5000 K, held it at 3200 K for 4.5 ps, cooled it to 1400 K in 9 ps and then to 100 K, and relaxed it. r²SCAN at 500 eV (PAW, Γ point, dipole correction) then relaxed it for up to 12 steps, towards 0.12 eV/Å. Atoms tagged 0 stayed where the potentials put them, and those tagged 2 moved as one body. The undoped stacks' and crystalline oxides' values were calculated beforehand in the DFT code, with the same PAW files. A threshold shift is the vacuum step of a blank, which is the same stack with a layer of HfO₂, less this stack's.", "check_against_measurements": "This method missed its check: for six elements, differences between mean shifts were 0.32 V off, where 0.25 was allowed and predicting no change gives 0.44. That supports a large change's direction, and not its size. The other quantities are unchecked. Measured with Sr alone, in other stacks: the most negative of five caps of unknown dose (Kirsch et al., Applied Physics Letters, 2008), whose shifts were 0.25 to 0.6 V in size (Sivasubramani et al., VLSI Symposium 2007). No measured shift was compared for Zr.", "limits": "There is no silicon channel, gate metal or fixed charge, and the layer was put at the interface by hand. The potentials have no explicit long-range electrostatics. PET-MAD's energies favour large dipoles more than r²SCAN's do, so it probably exaggerates differences between layers. The slab's free faces can set its gap. The melt's height is fixed by an assumed volume for each oxide, which the added thickness mostly repeats.", "note": "This is one small glass. Its step scatters from glass to glass by 0.6 to 1.2 V, depending on the layer, so only the mean of many is a prediction. A state's shares are as the DFT code divides it among the atoms, and another division would give other shares.", "zero_of_the_shifts": "The blank only adds HfO₂ to HfO₂, which should shift nothing, yet its vacuum step lies 0.26 ± 0.05 V from that of the stack with no layer, for an unknown cause. So the zero of these shifts is unsure by about that much, and those from the blank were mostly more negative than the measured ones.", "threshold_shift_of_all_cells_V": {"mean": -0.429, "standard_error": 0.064, "cells": 127, "mean_from_the_stack_with_no_layer": -0.161}, "r2SCAN": {"vacuum_step_hafnia_less_silica_eV": -1.121, "slab_gap_eV": 3.905, "highest_filled_state_shares": {"O": 0.94, "Si": 0.03, "Hf": 0.01, "Zr": 0.01, "Sr": 0.01}, "lowest_empty_state_shares": {"O": 0.35, "Si": 0.02, "Hf": 0.03, "Zr": 0.59, "Sr": 0.01}, "threshold_shift_V": 0.374, "largest_force_left_eV_per_angstrom": 0.193, "dopants": {"Sr": {"effective_coordination_number": 4.61, "oxygen_bond_angstrom": 2.517, "share_of_its_oxygens_on_Si": 0.78, "share_of_its_oxygens_on_Hf": 0.22}, "Zr": {"effective_coordination_number": 5.49, "oxygen_bond_angstrom": 2.103, "share_of_its_oxygens_on_Si": 0.44, "share_of_its_oxygens_on_Hf": 0.56}}, "Si_O_Si_bridges": 40, "oxygens_on_one_Si": 16, "O_O_bonds": 0}, "structure_from_the_learned_potentials": {"cell_angstrom": [10.5, 10.5, 29.0], "elements": "O Si Si O Si Si O O O O O O O O Si Si O Si O O Si O Si O O O O O O O O O Si Si Si Si O Si O O O O O O O O O Si Si Si O O Si O Si Si Si O O Si O Si O O O O O O O O Si O O O O Hf O Hf Hf O O Hf O O Hf O O O O O O O O O Hf O O O O Hf Hf O Hf Hf Hf O O Hf O Hf O O Hf Hf Hf O Hf O Hf Hf O Hf O O O O O O O O O O O O Hf O O Hf O O Hf Hf O O O Zr Zr O Sr Zr Zr O O Zr O O Sr O O Zr O O O O O O", "tags": "0011110101001001111010101000011110000011100111111000010001011110000010012121122121112112222211121212122112222122222112121111111221211112222112121111111111111111111111", "positions_angstrom": [[3.792, 8.636, 7.646], [7.759, 6.128, 5.913], [9.565, 0.681, 9.01], [3.764, 0.937, 14.222], [10.15, 8.874, 8.601], [7.988, 0.612, 15.722], [2.529, 9.743, 5.717], [3.844, 4.913, 9.749], [0.84, 8.974, 7.52], [9.702, 7.375, 8.998], [9.82, 1.981, 8.049], [0.315, 0.647, 6.028], [7.997, 9.472, 15.839], [5.934, 2.507, 5.622], [5.158, 8.145, 8.387], [7.765, 1.262, 11.348], [7.65, 4.059, 16.173], [3.197, 1.104, 9.123], [2.714, 2.465, 9.882], [5.305, 6.587, 8.005], [0.342, 1.972, 15.272], [7.894, 6.068, 7.524], [5.179, 4.66, 12.46], [7.062, 10.428, 5.577], [6.507, 3.28, 9.44], [6.581, 5.103, 5.465], [7.075, 1.338, 7.775], [5.059, 8.904, 5.34], [7.426, 7.683, 5.504], [5.026, 8.421, 9.951], [8.061, 0.147, 12.41], [9.032, 1.352, 10.318], [7.381, 4.07, 10.569], [0.003, 4.905, 6.052], [1.467, 10.311, 6.802], [2.9, 5.617, 5.846], [6.392, 8.9, 7.645], [5.436, 4.038, 5.93], [1.787, 4.357, 11.531], [6.428, 5.071, 11.451], [10.292, 8.244, 13.544], [0.161, 3.307, 5.899], [8.515, 2.015, 5.726], [4.284, 3.43, 11.799], [0.975, 2.669, 13.922], [0.162, 10.018, 9.724], [1.338, 0.883, 15.913], [1.022, 7.914, 14.512], [6.104, 1.75, 9.003], [7.073, 1.446, 6.156], [10.377, 5.223, 7.651], [4.625, 1.343, 8.354], [3.629, 8.592, 6.01], [8.563, 4.972, 9.782], [6.535, 8.962, 6.006], [9.963, 1.967, 6.428], [4.356, 5.309, 8.27], [9.383, 1.258, 15.107], [9.2, 5.596, 5.331], [3.1, 3.818, 10.726], [3.393, 10.465, 10.314], [4.049, 9.096, 11.085], [8.941, 9.908, 8.152], [1.372, 5.433, 5.378], [4.016, 4.548, 5.259], [2.956, 5.472, 7.471], [5.168, 4.098, 7.545], [2.117, 0.875, 7.875], [10.028, 5.114, 14.27], [3.246, 7.139, 5.438], [9.157, 5.873, 8.504], [7.749, 2.901, 11.672], [4.303, 7.556, 23.741], [0.789, 4.076, 20.04], [0.805, 10.37, 23.696], [6.113, 10.317, 19.626], [4.319, 9.195, 20.034], [0.805, 3.751, 22.206], [4.305, 9.002, 22.219], [2.649, 9.463, 17.914], [6.057, 5.166, 21.725], [2.603, 5.503, 19.591], [7.872, 4.105, 20.132], [5.595, 6.837, 14.472], [4.304, 3.75, 22.208], [4.621, 1.173, 19.385], [2.543, 4.174, 18.025], [6.056, 10.416, 21.735], [0.804, 5.116, 23.681], [7.802, 10.37, 23.696], [7.807, 5.117, 23.681], [2.555, 5.164, 21.725], [6.083, 3.558, 18.418], [9.496, 9.129, 18.119], [2.79, 0.044, 19.608], [7.802, 2.312, 23.737], [9.755, 6.579, 17.666], [7.802, 7.557, 23.74], [4.119, 5.864, 12.604], [6.053, 6.412, 23.311], [9.3, 5.11, 16.169], [4.302, 2.31, 23.739], [0.805, 9.004, 22.222], [0.82, 3.032, 18.298], [7.938, 2.722, 18.448], [2.555, 2.636, 21.924], [9.555, 7.889, 21.93], [7.804, 9.003, 22.22], [9.553, 10.416, 21.74], [6.003, 5.304, 19.533], [6.053, 7.889, 21.928], [2.554, 10.417, 21.737], [9.554, 6.411, 23.311], [9.553, 1.169, 23.32], [2.554, 6.412, 23.311], [0.854, 9.569, 19.95], [9.452, 5.585, 19.612], [0.804, 2.312, 23.736], [9.395, 10.441, 19.653], [6.054, 1.165, 23.318], [7.671, 6.534, 19.194], [4.326, 7.885, 17.906], [5.559, 6.251, 17.452], [4.692, 3.759, 16.237], [2.555, 6.859, 18.008], [4.19, 4.016, 20.029], [2.27, 1.728, 18.7], [9.553, 2.637, 21.926], [4.308, 10.368, 23.693], [7.876, 6.611, 15.9], [4.305, 5.116, 23.682], [0.733, 6.666, 19.762], [2.222, 9.044, 14.187], [9.924, 1.666, 18.791], [6.047, 5.308, 15.707], [9.555, 5.164, 21.724], [6.052, 2.637, 21.925], [7.803, 3.751, 22.207], [2.555, 7.89, 21.929], [5.688, 4.046, 13.893], [4.151, 2.825, 18.121], [2.554, 1.167, 23.319], [7.821, 9.212, 20.165], [0.804, 7.556, 23.74], [7.675, 1.23, 17.174], [5.101, 2.15, 14.945], [3.913, 7.622, 13.619], [1.915, 6.516, 14.118], [7.554, 8.619, 13.572], [1.202, 4.626, 13.443], [7.933, 7.984, 17.418], [6.731, 1.06, 14.791], [6.165, 8.95, 18.072], [0.852, 8.016, 18.117], [6.454, 0.916, 10.363], [4.314, 1.263, 16.703], [0.916, 9.923, 12.159], [0.774, 7.995, 16.096], [4.98, 9.016, 12.464], [3.07, 10.33, 15.764], [4.09, 8.504, 15.941], [2.765, 8.308, 11.644], [4.403, 6.552, 19.7], [9.445, 4.174, 18.14], [0.24, 3.274, 16.292], [7.614, 1.218, 19.771]]}, "structure_after_r2SCAN": {"cell_angstrom": [10.5, 10.5, 29.0], "elements": "O Si Si O Si Si O O O O O O O O Si Si O Si O O Si O Si O O O O O O O O O Si Si Si Si O Si O O O O O O O O O Si Si Si O O Si O Si Si Si O O Si O Si O O O O O O O O Si O O O O Hf O Hf Hf O O Hf O O Hf O O O O O O O O O Hf O O O O Hf Hf O Hf Hf Hf O O Hf O Hf O O Hf Hf Hf O Hf O Hf Hf O Hf O O O O O O O O O O O O Hf O O Hf O O Hf Hf O O O Zr Zr O Sr Zr Zr O O Zr O O Sr O O Zr O O O O O O", "tags": "0011110101001001111010101000011110000011100111111000010001011110000010012121122121112112222211121212122112222122222112121111111221211112222112121111111111111111111111", "positions_angstrom": [[3.792, 8.636, 7.646], [7.759, 6.128, 5.913], [9.475, 0.69, 8.983], [4.052, 1.344, 13.991], [10.122, 8.891, 8.571], [8.434, 1.183, 15.263], [2.529, 9.743, 5.717], [3.912, 4.967, 9.753], [0.84, 8.974, 7.52], [9.686, 7.392, 8.978], [9.82, 1.981, 8.049], [0.315, 0.647, 6.028], [8.347, 10.046, 15.462], [5.934, 2.507, 5.622], [5.158, 8.145, 8.387], [7.711, 1.398, 11.345], [7.966, 4.632, 15.962], [3.189, 1.166, 9.088], [2.726, 2.529, 9.865], [5.305, 6.587, 8.005], [0.67, 2.583, 14.953], [7.894, 6.068, 7.524], [5.121, 4.876, 12.389], [7.062, 10.428, 5.577], [6.495, 3.326, 9.391], [6.581, 5.103, 5.465], [7.075, 1.338, 7.775], [5.059, 8.904, 5.34], [7.426, 7.683, 5.504], [5.054, 8.493, 9.928], [8.083, 0.335, 12.424], [8.939, 1.415, 10.26], [7.302, 4.178, 10.522], [0.003, 4.905, 6.052], [1.467, 10.311, 6.802], [2.9, 5.617, 5.846], [6.392, 8.9, 7.645], [5.436, 4.038, 5.93], [1.8, 4.626, 11.302], [6.293, 5.246, 11.268], [10.503, 8.752, 13.38], [0.161, 3.307, 5.899], [8.515, 2.015, 5.726], [4.24, 3.586, 11.822], [1.47, 3.339, 13.748], [0.087, 10.06, 9.69], [1.632, 1.554, 15.734], [1.263, 8.586, 14.341], [6.097, 1.789, 8.992], [7.073, 1.446, 6.156], [10.377, 5.223, 7.651], [4.625, 1.343, 8.354], [3.629, 8.592, 6.01], [8.547, 5.023, 9.786], [6.535, 8.962, 6.006], [9.963, 1.967, 6.428], [4.356, 5.309, 8.27], [9.816, 1.754, 14.508], [9.2, 5.596, 5.331], [3.098, 3.902, 10.679], [3.321, 10.53, 10.271], [4.075, 9.213, 11.022], [8.907, 9.909, 8.095], [1.372, 5.433, 5.378], [4.016, 4.548, 5.259], [2.956, 5.472, 7.471], [5.168, 4.098, 7.545], [2.117, 0.875, 7.875], [10.446, 5.712, 14.031], [3.246, 7.139, 5.438], [9.157, 5.873, 8.504], [7.675, 3.037, 11.638], [4.58, 8.282, 23.378], [1.095, 4.795, 19.687], [1.082, 11.096, 23.333], [6.373, 10.958, 19.263], [4.6, 9.848, 19.693], [1.082, 4.476, 21.843], [4.582, 9.728, 21.856], [3.005, 10.094, 17.622], [6.334, 5.891, 21.362], [2.851, 6.165, 19.234], [8.158, 4.808, 19.749], [5.84, 7.162, 14.126], [4.581, 4.475, 21.845], [4.878, 1.837, 19.119], [2.807, 4.84, 17.661], [6.334, 11.141, 21.372], [1.081, 5.842, 23.318], [8.079, 11.095, 23.332], [8.084, 5.842, 23.318], [2.832, 5.89, 21.362], [6.366, 4.158, 18.085], [9.756, 9.809, 17.815], [3.086, 0.732, 19.28], [8.079, 3.038, 23.374], [10.101, 7.29, 17.26], [8.079, 8.282, 23.377], [3.924, 5.919, 12.8], [6.331, 7.138, 22.948], [9.613, 5.754, 15.838], [4.58, 3.036, 23.376], [1.082, 9.729, 21.858], [1.1, 3.703, 17.956], [8.265, 3.421, 17.971], [2.832, 3.361, 21.561], [9.832, 8.615, 21.566], [8.082, 9.729, 21.857], [9.83, 11.142, 21.376], [6.3, 5.934, 19.16], [6.331, 8.615, 21.565], [2.831, 11.142, 21.374], [9.831, 7.136, 22.948], [9.83, 1.894, 22.957], [2.831, 7.137, 22.948], [1.131, 10.27, 19.585], [9.738, 6.294, 19.266], [1.082, 3.038, 23.373], [9.63, 11.164, 19.29], [6.331, 1.89, 22.955], [7.959, 7.217, 18.794], [4.606, 8.48, 17.642], [5.804, 6.804, 17.138], [4.907, 4.289, 15.973], [2.799, 7.519, 17.687], [4.467, 4.702, 19.663], [2.538, 2.401, 18.387], [9.83, 3.363, 21.563], [4.586, 11.094, 23.33], [8.14, 7.197, 15.566], [4.582, 5.841, 23.318], [0.995, 7.378, 19.462], [2.432, 9.686, 13.868], [10.219, 2.446, 18.652], [6.296, 5.744, 15.476], [9.832, 5.89, 21.361], [6.33, 3.362, 21.562], [8.08, 4.477, 21.844], [2.832, 8.616, 21.566], [5.919, 4.401, 13.711], [4.401, 3.45, 17.83], [2.831, 1.892, 22.956], [8.076, 9.909, 19.819], [1.082, 8.282, 23.377], [8.396, 1.877, 16.724], [5.346, 2.574, 14.734], [4.076, 8.026, 13.608], [2.141, 7.181, 14.158], [7.893, 8.73, 13.422], [1.684, 5.266, 13.197], [8.253, 8.642, 17.065], [7.078, 1.705, 14.543], [6.438, 9.577, 17.692], [1.143, 8.76, 17.874], [6.402, 0.996, 10.38], [4.581, 1.778, 16.478], [1.08, 10.37, 11.933], [1.124, 9.012, 15.883], [5.027, 9.338, 12.345], [3.24, 10.837, 15.511], [4.301, 8.947, 15.592], [2.86, 8.355, 11.608], [4.687, 7.214, 19.356], [9.779, 4.904, 17.808], [0.346, 3.813, 16.0], [7.821, 1.873, 19.247]]}, "run_times": ["melt and quench of 2 cells with the learned potential PET-MAD, 64 runs (166 atoms): 2,000 to 5,212 s each on 4 vCPUs (AMD EPYC, Intel Xeon).", "r²SCAN relaxation, 128 runs (166 atoms): 101 to 847 s each on 16 vCPUs (AMD EPYC, Intel Xeon).", "HSE06 single point, 4 runs (166 atoms): 490 to 643 s each on 16 vCPUs (AMD EPYC)."]}